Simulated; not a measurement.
{"formula": "C14H13AgN2O10", "space_group": "P-1", "property": "relaxed structure and formation energy", "method": {"name": "r²SCAN+rVV10", "program": "dft", "known_error": "On molecular and organic crystals with hydrogen in our tests, none with a Hubbard U, it put 14 formation energies 0.1 eV per atom below their measured enthalpies, and made volumes 5% too small, on average. Its competing phases and elements may have used any of our builds. Put on one zero, their energies agreed within 0.13 meV per atom in nine of ten, but about one magnetic run in fifty ended in another state."}, "notes": ["The hull is built from a list of measured and predicted phases of these elements, in the same method. Most of those were relaxed by a learned potential and then loosely by DFT, which in a few left the potential's cell as it was.", "In our tests the cohesive energies of 22 transition metals missed by 0.4 eV per atom on average, and a compound carries its elements' errors in proportion.", "The formation energy leaves out zero-point energy, which matters with so much hydrogen.", "An organic compound can lie far above the hull and still keep, since its bonds change only over high barriers.", "The groups are judged by their atoms' distances, and leave out bonds to metals.", "A label such as C1 counts that element's sites, in the structure's order.", "The formation energy is relative to fcc Ag, graphite, O₂ molecules, N₂ molecules and H₂ molecules.", "Our list of phases has no other structure of this formula, so none was compared.", "r²SCAN+rVV10 puts Cu's and Ag's filled d levels too high, so such a compound's gap is typically 0.6 to 1.1 eV too narrow, and can close."], "caution": "Some of these results are doubtful; see the notes after them.", "structure": {"cell": {"a": 6.496, "b": 8.171, "c": 15.028, "alpha": 95.62, "beta": 101.7, "gamma": 101.66}, "sites": [["Ag", "2i", 0.0384, 0.3491, 0.751], ["C", "2i", 0.0653, 0.7352, 0.5571], ["C", "2i", 0.0764, 0.6997, 0.466], ["C", "2i", 0.0874, 0.2203, 0.9457], ["C", "2i", 0.0953, 0.1894, 0.4225], ["C", "2i", 0.1895, 0.4063, 0.9671], ["C", "2i", 0.2097, 0.1817, 0.5835], ["C", "2i", 0.2357, 0.147, 0.4944], ["C", "2i", 0.2334, 0.7615, 0.8377], ["C", "2i", 0.248, 0.614, 0.4438], ["C", "2i", 0.2543, 0.6635, 0.9167], ["C", "2i", 0.2828, 0.4786, 0.0577], ["C", "2i", 0.3395, 0.1166, 0.6604], ["C", "2i", 0.3479, 0.7461, 0.0057], ["C", "2i", 0.3641, 0.6515, 0.0774], ["O", "2i", 0.0164, 0.8414, 0.1332], ["O", "2i", 0.1116, 0.1406, 0.0149], ["O", "2i", 0.1513, 0.6963, 0.7586], ["O", "2i", 0.2651, 0.5881, 0.3632], ["O", "2i", 0.2984, 0.1253, 0.7371], ["O", "2i", 0.3028, 0.0881, 0.2489], ["O", "2i", 0.3134, 0.9247, 0.8635], ["O", "2i", 0.3657, 0.5749, 0.514], ["O", "2i", 0.4651, 0.4169, 0.2601], ["O", "2i", 0.4859, 0.0458, 0.637], ["N", "2i", 0.059, 0.2602, 0.6037], ["N", "2i", 0.1769, 0.4961, 0.8972], ["H", "1a", 0, 0, 0], ["H", "1h", 0.5, 0.5, 0.5], ["H", "2i", 0.1096, 0.1629, 0.3523], ["H", "2i", 0.181, 0.7027, 0.6107], ["H", "2i", 0.2019, 0.0243, 0.1932], ["H", "2i", 0.2904, 0.4005, 0.1116], ["H", "2i", 0.3024, 0.988, 0.8097], ["H", "2i", 0.3614, 0.085, 0.482], ["H", "2i", 0.3547, 0.2086, 0.2443], ["H", "2i", 0.4093, 0.4776, 0.3063], ["H", "2i", 0.4049, 0.8818, 0.0179], ["H", "2i", 0.4379, 0.7111, 0.1474], ["H", "2i", 0.381, 0.5661, 0.7166], ["H", "2i", 0.4296, 1.0071, 0.3094]], "relaxed_in": "r²SCAN+rVV10", "before_relaxation": {"source": "a measured one from the Crystallography Open Database", "space_group": "P-1", "cell": {"a": 6.934, "b": 8.103, "c": 15.1, "alpha": 95.92, "beta": 102.76, "gamma": 98.04}, "sites": [["Ag", "2i", 0.0432, 0.3579, 0.7511], ["C", "2i", 0.0667, 0.7339, 0.5582], ["C", "2i", 0.077, 0.699, 0.4676], ["C", "2i", 0.0836, 0.2218, 0.9454], ["C", "2i", 0.0865, 0.1893, 0.4221], ["C", "2i", 0.186, 0.4049, 0.9684], ["C", "2i", 0.201, 0.1818, 0.5819], ["C", "2i", 0.2241, 0.146, 0.4931], ["C", "2i", 0.2335, 0.7616, 0.8417], ["C", "2i", 0.2437, 0.6129, 0.4439], ["C", "2i", 0.2558, 0.6606, 0.9202], ["C", "2i", 0.2803, 0.4712, 0.0586], ["C", "2i", 0.3343, 0.1218, 0.6607], ["C", "2i", 0.3515, 0.7374, 0.0083], ["C", "2i", 0.3653, 0.6398, 0.0787], ["O", "2i", 0.0072, 0.8348, 0.1335], ["O", "2i", 0.0977, 0.1426, 0.0147], ["O", "2i", 0.1476, 0.7036, 0.7646], ["O", "2i", 0.2522, 0.5844, 0.3637], ["O", "2i", 0.3018, 0.1315, 0.7366], ["O", "2i", 0.3033, 0.0707, 0.2421], ["O", "2i", 0.3225, 0.919, 0.8665], ["O", "2i", 0.3648, 0.5775, 0.5136], ["O", "2i", 0.4636, 0.407, 0.2687], ["O", "2i", 0.4774, 0.0542, 0.6371], ["N", "2i", 0.0553, 0.2611, 0.6024], ["N", "2i", 0.1741, 0.4969, 0.8996], ["H", "1a", 0, 0, 0], ["H", "1h", 0.5, 0.5, 0.5], ["H", "2i", 0.0971, 0.1671, 0.3618], ["H", "2i", 0.1626, 0.7057, 0.6051], ["H", "2i", 0.2162, 0.0246, 0.1996], ["H", "2i", 0.2862, 0.4032, 0.1048], ["H", "2i", 0.309, 0.967, 0.822], ["H", "2i", 0.3296, 0.0941, 0.4819], ["H", "2i", 0.3372, 0.1796, 0.2386], ["H", "2i", 0.3849, 0.4525, 0.297], ["H", "2i", 0.4051, 0.8515, 0.0198], ["H", "2i", 0.4306, 0.6866, 0.1385], ["H", "2i", 0.4401, 0.5945, 0.7], ["H", "2i", 0.451, 0.974, 0.32]]}}, "values": {"formation_energy_eV_per_atom": -0.555, "energy_above_hull_meV_per_atom": 177, "cohesive_energy_eV_per_atom": 5.04, "band_gap_eV": 2.28, "gap_is_direct": true, "least_direct_gap_eV": 2.28, "density_g_per_cm3": 2.09, "volume_Å3_per_atom": 9.46, "magnetic_order": "none", "covalent_groups_of_non_metals_per_formula_unit": {"C7H5NO4": 1, "C7H4NO4": 1, "H2O": 2}, "dimensions_of_bonding": 1, "is_polar": false, "nearest_neighbours_Å": {"O–H": 0.97, "C–H": 1.08, "C–O": 1.22, "C–N": 1.34, "Ag–N": 2.3}, "neighbours": {"Ag": "2 N at 2.30 and 2.31 Å and 4 O at 2.48 to 2.77 Å", "C1, C4, C7, C11, C13 and C14": "1 H at 1.08 Å and 2 C at 1.38 to 1.39 Å (C–C–C 118 to 119°)", "C2, C5, C6 and C10": "1 N at 1.34 Å and 2 C at 1.39 to 1.51 Å", "C3, C8, C9 and C12": "2 O at 1.22 to 1.32 Å (124 to 126° apart) and 1 C at 1.49 to 1.51 Å", "O1, O3, O4 and O5": "1 C at 1.22 to 1.24 Å and 1 Ag at 2.48 to 2.77 Å (C–O–Ag 110 to 114°)", "O2 and O8": "1 H at 1.20 Å and 1 C at 1.28 Å", "O6": "3 H (1 at 0.98, 1 at 0.99 and 1 at 1.41 Å)", "O7 and O10": "1 H at 1.00 to 1.06 Å and 1 C at 1.30 to 1.32 Å", "O9": "2 H at 0.97 and 0.98 Å (107° apart)", "N1 and N2": "2 C at 1.34 Å (118° apart) and 1 Ag at 2.30 to 2.31 Å", "H1 and H2": "2 O at 1.20 Å (180° apart)", "H3, H4, H6, H8, H11 and H12": "1 C at 1.08 Å", "H5": "1 O at 0.98 Å, facing 1 O at 1.75 Å (O–H···O 152°)", "H7, H9 and H10": "1 O at 0.98 to 1.00 Å, facing 1 O at 1.64 to 1.71 Å (O–H···O 166 to 169°)", "H13": "1 O at 0.97 Å, facing 1 O at 2.16 Å (O–H···O 131°)", "H14": "2 O at 1.06 and 1.41 Å (171° apart)"}, "lowest_mixture_of_other_formulas": [{"formula": "NH4HCO3", "space_group": "Pccn", "share_of_atoms": 0.5, "formation_energy_eV_per_atom": -0.965, "structure_is_from": "the Materials Project"}, {"formula": "C", "share_of_atoms": 0.269}, {"formula": "H2O", "space_group": "R-3", "share_of_atoms": 0.113, "formation_energy_eV_per_atom": -1.067, "structure_is_from": "the Materials Project"}, {"formula": "CO2", "space_group": "Pa-3", "share_of_atoms": 0.094, "formation_energy_eV_per_atom": -1.384, "structure_is_from": "the Materials Project"}, {"formula": "Ag", "share_of_atoms": 0.025}], "energy_above_that_mixture_meV_per_atom": 177}, "measured": ["The calculation began from the structure of COD 2204070 (Wang et al., Acta Crystallographica E, 2004, doi:10.1107/S1600536804018033)."], "notes_on_the_results": {"notes": ["DFT reaches this structure both by itself and after a learned potential has taken the relaxation's first steps. No distortion of lower symmetry was looked for, except any that an order of spins or orbitals brings, so the crystal may be unstable against one.", "Its volume ends 7% smaller and its cell's a ends 6% shorter than in the measured structure from which it began. The calculation leaves out thermal and zero-point expansion.", "The strongest bonds, judged by their lengths, form chains and separate H₂O groups, and the shortest contact between those is O–H at 1.64 Å. That joins two of one kind of part, and not parts of different kinds. Between atoms other than H it is O–O at 2.63 Å.", "No moments survive from a start with parallel spins.", "The band gap is direct, at the zone-boundary point k = (0.5, −0.5, 0). The conduction bands are as low at the zone-boundary point k = (−0.5, 0.5, 0.5), to within 0.01 eV. Here k is in the reciprocal axes of the conventional cell."]}, "run_times": {"relaxation_and_ground_state": ["The learned potential PET-MAD, first guess at the structure, which DFT may not use (80 atoms): 63 s on 4 vCPUs (AMD EPYC).", "r²SCAN+rVV10 single point, 2 runs (80 atoms, 18 k-points, spin-polarised): 20 to 24 s each on 16 vCPUs (AMD EPYC).", "r²SCAN+rVV10 relaxation, 5 runs (80 atoms): from 18 s (18 k-points, 2 steps) to 61 s (18 k-points, 15 steps) on 16 vCPUs (AMD EPYC), summing to 3.1 min.", "r²SCAN+rVV10 single point with band energies, 2 runs (80 atoms, 18 k-points): 32 s (bands at 46 k-points) and 44 s (bands at 75 k-points) on 16 vCPUs (AMD EPYC).", "Together these used 85 vCPU-minutes."]}}